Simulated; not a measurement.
{"formula": "CsBa(BH4)3", "space_group": "P2_12_12", "property": "electric field gradients and quadrupole couplings", "method": {"name": "r²SCAN", "program": "dft", "known_error": "In our tests on 74 crystals, 83 quadrupole couplings of various elements lay typically 10% from the measured ones, and within 25% four times in five, though small ones can be far off."}, "notes": ["The gradients are for atoms at rest. Vzz is the tensor's principal value of largest size. A coupling is the size of eQVzz/h, for the isotope's tabulated quadrupole moment Q (Stone, IAEA, INDC(NDS)-0833, 2021). A site's number counts its element's sites in the structure's order.", "Our tests had no ²H.", "The remaining notes are on the crystal's structure and ground state.", "The gap in r²SCAN is typically 20 to 30% too narrow, by our tests."], "caution": "Some of these results are doubtful; see the notes after them.", "structure": {"cell": {"a": 8.026, "b": 8.139, "c": 6.489}, "sites": [["Cs", "2a", 0, 0, 0.0469], ["Ba", "2b", 0, 0.5, 0.4957], ["B", "2b", 0, 0.5, 0.9965], ["B", "4c", 0.169, 0.833, 0.5903], ["H", "4c", 0.0324, 0.7948, 0.6549], ["H", "4c", 0.0692, 0.604, 0.1031], ["H", "4c", 0.1053, 0.4318, 0.8898], ["H", "4c", 0.1798, 0.8041, 0.4049], ["H", "4c", 0.1852, 0.9796, 0.6205], ["H", "4c", 0.2219, 0.2549, 0.3204]], "relaxed_in": "r²SCAN", "starting_structure": "a guess, made by putting other elements into another crystal's structure, and relaxing or resizing it with learned potentials"}, "values": {"sites": {"Cs": {"Vzz_1e21_V_per_m2": 3.17, "asymmetry": 0.96, "isotope": "133Cs", "quadrupole_coupling_size_MHz": 0.263, "highest_NQR_line_MHz": 0.051}, "Ba": {"Vzz_1e21_V_per_m2": 1.74, "asymmetry": 0.77, "isotope": "137Ba", "quadrupole_coupling_size_MHz": 9.92, "highest_NQR_line_MHz": 5.43}, "B1": {"Vzz_1e21_V_per_m2": -0.047, "asymmetry": 0.42, "Vzz_axis": "along c", "isotope": "11B", "quadrupole_coupling_size_MHz": 0.046, "highest_NQR_line_MHz": 0.024}, "B2": {"Vzz_1e21_V_per_m2": 0.167, "asymmetry": 0.45, "Vzz_axis": "at 80° to the line to its nearest atom, an H", "isotope": "11B", "quadrupole_coupling_size_MHz": 0.163, "highest_NQR_line_MHz": 0.084}, "H1": {"Vzz_1e21_V_per_m2": 1.84, "asymmetry": 0.14, "isotope": "2H", "quadrupole_coupling_size_MHz": 0.127, "highest_NQR_line_MHz": 0.1}, "H2": {"Vzz_1e21_V_per_m2": 1.79, "asymmetry": 0.08, "isotope": "2H", "quadrupole_coupling_size_MHz": 0.124, "highest_NQR_line_MHz": 0.095}, "H3": {"Vzz_1e21_V_per_m2": 1.8, "asymmetry": 0.08, "isotope": "2H", "quadrupole_coupling_size_MHz": 0.124, "highest_NQR_line_MHz": 0.096}, "H4": {"Vzz_1e21_V_per_m2": 1.74, "asymmetry": 0.07, "isotope": "2H", "quadrupole_coupling_size_MHz": 0.121, "highest_NQR_line_MHz": 0.092}, "H5": {"Vzz_1e21_V_per_m2": 1.81, "asymmetry": 0.11, "isotope": "2H", "quadrupole_coupling_size_MHz": 0.125, "highest_NQR_line_MHz": 0.097}, "H6": {"Vzz_1e21_V_per_m2": 1.8, "asymmetry": 0.07, "isotope": "2H", "quadrupole_coupling_size_MHz": 0.124, "highest_NQR_line_MHz": 0.095}}}, "ground_state": {"method": "r²SCAN", "program": "dft", "energy_above_hull_meV_per_atom": 0, "magnetic_order": "none"}, "notes_on_the_results": {"notes": ["By Löwdin's projections, B1's p orbital along the axis of Vzz holds 0.93 electrons, and the two across it 0.91 each on average; B2's p orbital along the axis of Vzz holds 0.91 electrons, and the two across it 0.94 each on average. These counts move charge from anions to cations, so they compare only between sites with like neighbours, and to about 0.03 electron. In our tests an imbalance of under 0.2 electron followed the gradient poorly.", "Where the asymmetry is near 1, Vzz's sign and axis say little."]}, "run_times": {"this_property": ["r²SCAN single point with electric field gradients (34 atoms, 96 k-points): 14 s on 16 vCPUs (Intel Xeon).", "r²SCAN single point (34 atoms, 96 k-points): 8 s on 16 vCPUs (AMD EPYC).", "Together these used 5.9 vCPU-minutes."]}}